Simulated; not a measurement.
{"formula": "Sr2SnO4", "space_group": "Cmce", "property": "point defect", "of": {"defect": "interstitial O"}, "method": {"name": "HSE06 supercell at one k-point, with the atoms held where r²SCAN left them after a search in PBEsol, and corrected for its size", "program": "VASP 6.6.1, with our DFT code for the band gap and the permittivities, and pydefect 0.10.1 for the correction", "known_error": "This sort of defect wasn't checked systematically, but donors' levels deeper than 0.1 eV were 0.3 eV from measured ones on average, and anion vacancies' 0.5 eV."}, "notes": ["Charges from +2 to −2 were calculated, in a supercell of 84 atoms whose images lie 11.6 Å apart. There, at one mean-value k-point, away from Γ, VASP relaxed 16 defect structures with PBEsol, and then, with r²SCAN, the best at each charge that the defect held. A relaxation stops, often at its first step in the second functional, once it is predicted to gain under 4 meV more in the first or 8 meV in the second, and that gain is counted. One that runs out of steps may have up to 50 meV left. The size correction (after Kumagai and Oba) uses a static permittivity of 11 to 28 by axis.", "Each charge's spin was chosen in PBEsol, at a k-point that splits degenerate levels, so a higher one may be the true one. Only its likeliest places were calculated, so a lower one may have been missed. Only the nearest neighbours are listed, so longer bonds may be left out.", "The remaining notes are on the crystal's structure and ground state.", "The gap in r²SCAN is typically 20 to 30% too narrow, by our tests."], "caution": "Some of these results are doubtful; see the notes after them.", "values": {"host_band_gap_eV": 4.61, "stable_charges": [2, 1, 0, -2], "transition_levels": [{"charges": "+2/+1", "above_valence_band_eV": 0.16, "below_conduction_band_eV": 4.44}, {"charges": "+1/0", "above_valence_band_eV": 0.93, "below_conduction_band_eV": 3.67}, {"charges": "0/-2", "above_valence_band_eV": 2.97, "below_conduction_band_eV": 1.63}]}, "structure": {"cell": {"a": 5.719, "b": 12.534, "c": 5.806}, "sites": [["Sr", "8f", 0, 0.1469, 0.4873], ["Sn", "4a", 0, 0, 0], ["O", "8e", 0.25, 0.4834, 0.25], ["O", "8f", 0, 0.1628, 0.0466]], "relaxed_in": "r²SCAN", "starting_structure": "a calculated one from the Materials Project"}, "ground_state": {"method": "r²SCAN", "program": "our DFT code", "energy_above_hull_meV_per_atom": 0, "magnetic_order": "none"}, "notes_on_the_results": {"notes": ["VASP then ran HSE06 on five of the defect's structures and on the perfect cell, with the atoms held. Those are the states that were stable in r²SCAN or might become so, and the hybrid hasn't tested any other charge. The valence-band top is the perfect cell's highest level, moved by r²SCAN's step from its k-point to the true top, and the gap of 4.6 eV is HSE06's by our DFT code. These values leave out spin–orbit coupling, which hardly changes the ground state's gap.", "As the Fermi level rises through the gap, the defect's charge goes from +2 to +1, then 0, then −2. (+2/+1) lies 0.16 eV above the valence-band top and 4.44 eV below the conduction-band bottom. (+1/0) lies 0.93 eV above the valence-band top and 3.67 eV below the conduction-band bottom. (0/−2) lies 2.97 eV above the valence-band top and 1.63 eV below the conduction-band bottom. It takes more than one electron at once (negative U), and there the charge −1 lies 0.22 eV higher.", "Counting from the valence-band top, the study from r²SCAN's energies, in the same gap, has (+1/0) at 1.02 eV; (0/−2) at 2.91 eV.", "At a charge of −2, it has 4 Sr at 2.30 Å and 2 O at 2.78 Å. At a charge of 0, it has 1 O at 1.52 Å. At a charge of +1, with one unpaired electron and 88% of the atoms' spin on two O, it has 1 O at 1.36 Å. At a charge of +2, it has 2 O at 1.44 to 1.54 Å.", "At a charge of +2, HSE06 leaves a force of 1.6 eV/Å, net of any in the perfect cell, on an atom, so that state might gain up to some tenths of an eV by relaxing.", "That near the valence-band top, and at so high a charge, (+2/+1) may not lie in the gap at all, given the error of the correction for the cell's size.", "In the study in r²SCAN, the last hole at a charge of +2 is bound hardly more deeply, if at all, than one that traps itself in the perfect crystal, which gains 0.72 eV with its self-interaction avoided. So it may belong or pass to the host, and that charge may not be stable. HSE06 often makes so wide a gap too narrow, by a few tenths of an eV or, in the widest, by over 2 eV, so levels may lie further from one edge or both than is given, and one just inside the true gap may be missed.", "Another form of this crystal is 1 meV per atom lower, so this one may be unstable to a distortion that this supercell can't hold."]}, "run_times": {"this_property": ["Our DFT code, r²SCAN single point (14 atoms, 48 k-points): 7 s on 4 vCPUs (AMD EPYC).", "Our DFT code, HSE06 single point with band energies (14 atoms, 36 k-points, bands at 1 k-point): 25 s on 16 vCPUs (AMD EPYC).", "Our DFT code, r²SCAN single point with band energies (14 atoms, 90 k-points, bands at 4 k-points): 12 s on 4 vCPUs (AMD EPYC).", "Our DFT code, r²SCAN DFPT Γ-point phonons, permittivity and Born charges with their ground state (14 atoms, 48 k-points, further k-points of its own for the field's response): 28 s on 16 vCPUs (AMD EPYC).", "pydefect, finite-size charge corrections, 19 runs: 2 to 3 s each on 4 vCPUs (AMD EPYC), summing to 44 s.", "Its runs, timed or not, include those on the perfect crystal, and the semilocal search for the defect's structures."]}}